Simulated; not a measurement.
{"formula": "CaY2Sb2", "space_group": "P4/mbm", "property": "optical response and colour of a metal", "method": {"name": "r²SCAN+rVV10", "program": "dft", "known_error": "In our tests on 21 metals, its reflectance near 633 nm missed the measured one by 4 percentage points in the median, but by 19 to 28 in copper, TiN and AuAl₂, and in an earlier test by 38 in VN."}, "notes": ["The spectrum is that of independent particles, without local fields or spin–orbit coupling. The free electrons' damping isn't calculated, but taken as 0.1 eV. The transitions between bands are smeared by 0.1 eV, and their lifetimes, which would smooth peaks and dips, are left out.", "A reflectance is a flat surface's at normal incidence, and the colour is that of its mirror reflection in daylight. They and ε are means over polarisations. The film is free-standing and has that mean ε, and the sunlight is AM1.5G. The sphere is far smaller than the wavelength, and a value for a range is a mean over photon energy. The dip is the lowest clear local minimum from 390 to 750 nm, and its place is only rough.", "The lowest plasmon is taken as the first energy at which ε₁ rises through zero with an ε₂ under 2, or under 5 if that zero is sharp. The strongest peak of energy loss can lie far higher. Over 8 eV ε₁ often grazes zero, so the plasmon can be many eV wide, and another zero could have counted. Its energy hasn't been tested against measurement."], "values": {"unscreened_plasma_energy_of_free_electrons_eV": 1.52, "least_unscreened_plasma_energy_over_polarisations_eV": 1.27, "polarisation_of_plasmon_and_onset": "across c", "lowest_plasmon_eV": 14.24, "interband_onset_eV": null, "reflectance_percent": {"450 nm": 36, "550 nm": 37, "633 nm": 41, "650 nm": 41}, "permittivity_at_633_nm": {"ε1": 5.7, "ε2": 12}, "dip_in_reflectance": {"wavelength_nm": 480, "reflectance_percent": 34}, "interband_ε2": {"0.5 eV": 23, "0.75 eV": 19, "1 eV": 15, "1.25 eV": 18, "1.5 eV": 12, "2 eV": 11, "3 eV": 11, "5 eV": 8.3}, "colour_CIELAB": {"L*": 68, "a*": 2, "b*": 2, "C*": 3}, "sunlight_absorbed_by_an_opaque_piece_percent": 58, "daylight_through_a_10_nm_film_percent": 39, "width_of_hyperbolic_range_eV": 0.0, "absorption_of_a_small_sphere_in_water_um2_per_um3": {"400 to 700 nm": 13, "700 to 1350 nm": 6.2}, "mean_interband_ε2_from_800_to_2500_nm": 17}, "structure": {"cell": {"a": 8.278, "c": 4.165}, "sites": [["Ca", "2a", 0, 0, 0], ["Y", "4h", 0.153, 0.653, 0.5], ["Sb", "4g", 0.3502, 0.8502, 0]], "relaxed_in": "r²SCAN+rVV10", "starting_structure": "a calculated one from the Alexandria database"}, "ground_state": {"method": "r²SCAN+rVV10", "program": "dft", "energy_above_hull_meV_per_atom": 72, "magnetic_order": "none"}, "notes_on_the_results": {"notes": ["The free electrons' plasma energy is 1.52 eV (1.6 across c and 1.3 along c). The plasmon is given for light polarised across c, where the crystal conducts best. That polarisation's ε₁ first rises through zero at 0.21 eV, but with an ε₂ of 61 that is too damped to count as a plasmon. The lowest zero that is sharp, or has little loss, is the plasmon at 14.24 eV.", "Up to 8 eV, the mean ε₂ of the transitions between bands has a local peak of 13 at 4.1 eV. For light polarised across c, the ε₂ of the transitions between bands is already over 1 at 0.3 eV, the lowest energy that is looked at, so no onset is given. A clear window, in which it stays under 1 just above the plasmon, is looked for only where the plasmon lies under 5 eV.", "The absorption of a small sphere of it in water has no strong, clear peak between 0.5 and 5 eV, but rises to 57 μm² per μm³ by 5 eV. The sphere's plasmon needs ε₁ near −3.5 and a small ε₂.", "From 4.66 eV to 4.80 eV, ε₁ is negative for one polarisation and positive for another, and that is the widest of several such stretches. But to count as hyperbolic it has to be larger in size than ε₂ in both, and no such range is 0.05 eV wide. Within that stretch it comes nearest at 4.72 eV, where ε is −0.59 + 8.4i across c and 0.26 + 9.0i along c."]}, "run_times": {"this_property": ["r²SCAN+rVV10 single point with independent-particle optics (10 atoms, 216 k-points, 172 bands, k·p interpolation between the k-points): 1.8 min on 4 vCPUs (AMD EPYC)."]}}